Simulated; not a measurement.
{"formula": "LaMgRh2Si2", "space_group": "P-3m1", "property": "optical response and colour of a metal", "method": {"name": "r²SCAN", "program": "dft", "known_error": "In our tests on 21 metals, its reflectance near 633 nm missed the measured one by 4 percentage points in the median, but by 19 to 28 in copper, TiN and AuAl₂, and in an earlier test by 38 in VN."}, "notes": ["The spectrum is that of independent particles, without local fields or spin–orbit coupling. The free electrons' damping isn't calculated, but taken as 0.1 eV. The transitions between bands are smeared by 0.1 eV, and their lifetimes, which would smooth peaks and dips, are left out.", "A reflectance is a flat surface's at normal incidence, and the colour is that of its mirror reflection in daylight. They and ε are means over polarisations. The film is free-standing and has that mean ε, and the sunlight is AM1.5G. The sphere is far smaller than the wavelength, and a value for a range is a mean over photon energy. The dip is the lowest clear local minimum from 390 to 750 nm, and its place is only rough.", "r²SCAN misplaces the f levels of La, so the transitions from or to them are unreliable.", "The lowest plasmon is taken as the first energy at which ε₁ rises through zero with an ε₂ under 2, or under 5 if that zero is sharp. The strongest peak of energy loss can lie far higher. Over 8 eV ε₁ often grazes zero, so the plasmon can be many eV wide, and another zero could have counted. Its energy hasn't been tested against measurement."], "values": {"unscreened_plasma_energy_of_free_electrons_eV": 4.64, "least_unscreened_plasma_energy_over_polarisations_eV": 3.76, "polarisation_of_plasmon_and_onset": "across c", "lowest_plasmon_eV": 15.64, "interband_onset_eV": null, "reflectance_percent": {"450 nm": 44, "550 nm": 48, "633 nm": 43, "650 nm": 43}, "permittivity_at_633_nm": {"ε1": 5.3, "ε2": 14}, "dip_in_reflectance": {"wavelength_nm": 660, "reflectance_percent": 42}, "interband_ε2": {"0.5 eV": 24, "0.75 eV": 31, "1 eV": 19, "1.25 eV": 9.6, "1.5 eV": 11, "2 eV": 15, "3 eV": 9.2, "5 eV": 6.3}, "colour_CIELAB": {"L*": 74, "a*": -2, "b*": 3, "C*": 4}, "sunlight_absorbed_by_an_opaque_piece_percent": 48, "daylight_through_a_10_nm_film_percent": 31, "width_of_hyperbolic_range_eV": 0.0, "absorption_of_a_small_sphere_in_water_um2_per_um3": {"400 to 700 nm": 20, "700 to 1350 nm": 8.8}, "mean_interband_ε2_from_800_to_2500_nm": 19}, "structure": {"cell": {"a": 4.222, "c": 7.053}, "sites": [["La", "1a", 0, 0, 0], ["Mg", "1b", 0, 0, 0.5], ["Rh", "2d", "1/3", "2/3", 0.3647], ["Si", "2d", "1/3", "2/3", 0.7098]], "relaxed_in": "r²SCAN", "starting_structure": "a calculated one from the Alexandria database"}, "ground_state": {"method": "r²SCAN", "program": "dft", "energy_above_hull_meV_per_atom": 23, "magnetic_order": "none"}, "notes_on_the_results": {"notes": ["The free electrons' plasma energy is 4.64 eV (5.0 across c and 3.8 along c). The plasmon is given for light polarised across c, where the crystal conducts best. That polarisation's ε₁ first rises through zero at 1.72 eV, but with an ε₂ of 13 that is too damped to count as a plasmon. The lowest zero that is sharp, or has little loss, is the plasmon at 15.64 eV.", "Up to 8 eV, the mean ε₂ of the transitions between bands has local peaks of 30 at 0.7 eV, 17 at 2.1 eV, 9.1 at 4.1 eV and 8.1 at 5.4 eV. For light polarised across c, the ε₂ of the transitions between bands is already over 1 at 0.3 eV, the lowest energy that is looked at, so no onset is given. A clear window, in which it stays under 1 just above the plasmon, is looked for only where the plasmon lies under 5 eV.", "The absorption of a small sphere of it in water has no strong, clear peak between 0.5 and 5 eV, but rises to 50 μm² per μm³ by 5 eV. The sphere's plasmon needs ε₁ near −3.5 and a small ε₂.", "From 5.94 eV to 6.83 eV, ε₁ is negative for one polarisation and positive for another, and that is the widest of several such stretches. But to count as hyperbolic it has to be larger in size than ε₂ in both, and no such range is 0.05 eV wide. Within that stretch it comes nearest at 6.12 eV, where ε is 1.3 + 6.5i across c and −1.0 + 8.7i along c."]}, "run_times": {"this_property": ["r²SCAN single point with independent-particle optics (6 atoms, 600 k-points, 88 bands, k·p interpolation between the k-points): 48 s on 4 vCPUs (AMD EPYC)."]}}